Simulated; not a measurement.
{"formula": "KInP", "space_group": "C2/m", "property": "band gap", "method": {"name": "HSE06, without phonons or spin–orbit coupling, but for the values that name the coupling", "program": "dft", "known_error": "In our tests on 150 semiconductors to which it gave 1 to 4 eV, HSE06 missed the measured gap by 0.3 eV on average, and was up to about 1 eV too narrow in ionic ones."}, "notes": ["HSE06's band edges were sought on its k-mesh, at points where the ground state's bands lie at or near their edges, and where its own levels pointed to a narrower gap. So a place that symmetry doesn't fix is usually taken from those bands, and is only rough.", "Coordinates of k are in the reciprocal axes of the conventional cell."], "structure": {"cell": {"a": 10.912, "b": 4.2, "c": 7.631, "beta": 100.89}, "sites": [["K", "4i", 0.1196, 0, 0.3348], ["In", "4i", 0.3779, 0, 0.0508], ["P", "4i", 0.1825, 0, 0.777]], "relaxed_in": "r²SCAN+rVV10", "starting_structure": "a calculated one from the Alexandria database"}, "values": {"band_gap_eV": 1.2, "gap_type": "indirect", "valence_top_at": "zone-boundary point k = (1, 0, 0)", "conduction_bottom_at": "near k = (0.04, 0, −0.34)", "least_direct_gap_eV": 1.55, "least_direct_gap_at": "near k = (0.72, 0, −0.16)", "band_gap_with_spin_orbit_eV": 1.19}, "ground_state": {"method": "r²SCAN+rVV10", "program": "dft", "energy_above_hull_meV_per_atom": 0, "band_gap_eV": 0.94, "magnetic_order": "none"}, "notes_on_the_results": {"notes": ["The gap with spin–orbit coupling is HSE06's, less the 0.01 eV that the coupling takes from the gap in r²SCAN on this structure."]}, "run_times": {"this_property": ["HSE06 single point with band energies (6 atoms, 108 k-points, bands at 6 k-points): 12 s on 16 vCPUs (AMD EPYC).", "r²SCAN single point, 2 runs (6 atoms): 12 s (60 k-points) and 12 s (225 k-points) on 4 vCPUs (Intel Xeon).", "r²SCAN single point with band energies, 3 runs (6 atoms, 60 k-points): from 4 s (bands at 40 k-points) to 7 s (bands at 118 k-points) on 4 vCPUs (AMD EPYC), summing to 17 s.", "r²SCAN+SOC single point with band energies (6 atoms, 60 k-points, with a search for the band edges over many further k-points): 7 s on 16 vCPUs (AMD EPYC).", "Together these used 7.8 vCPU-minutes.", "Of these, the runs added for a study of the band edges with spin–orbit coupling (methods run: r²SCAN, r²SCAN+SOC) used 4.6 vCPU-minutes.", "A calculation may also rest on runs that weren't added for it."]}}